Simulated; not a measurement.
{"formula": "Bi4Ge3O12", "space_group": "I-43d", "property": "the elastic constants, and the bulk, shear and Young's moduli", "method": {"name": "small strains, starting from the crystal as relaxed in AM05", "program": "VASP 6.6.1", "run_in": "AM05", "as_run": ["VASP strained the relaxed crystal, in AM05."], "in_general": "The cell is strained slightly along each independent direction, its atoms are relaxed, and the elastic constants are read from the stresses, in the ground state's own method and magnetic order. The moduli are Hill's means for a dense polycrystal at 0 K. They say how a perfect crystal gives at first, and nothing of when it yields or breaks. Our DFT code, VASP or ABINIT gives the forces and stresses, and our own scripts fit the constants to them. Outside our DFT code they also relax the atoms, and they correct VASP's stress for its cutoff."}, "notes": ["VASP strained the relaxed crystal, in AM05."], "values": {"bulk_modulus_in_GPa": 49, "shear_modulus_in_GPa": 42, "Young's_modulus_in_GPa": 98}, "structure": {"cell": {"a": 10.568}, "sites": [["Bi", "16c", 0.0874, 0.0874, 0.0874], ["Ge", "12a", 0.375, 0, 0.25], ["O", "48e", 0.04, 0.1244, 0.6789]], "relaxed_in": "AM05", "starting_structure": "a measured one from the Crystallography Open Database"}, "notes_on_the_results": {"notes": ["Elastic constants in GPa (atoms relaxed under strains of about 1%): C₁₁ = 108, C₁₂ = 20.1, C₄₄ = 41.0.", "A polycrystal, by Hill's mean: bulk modulus 49.2 GPa, shear modulus 42.0 GPa, Young's modulus 98.2 GPa, Poisson's ratio 0.17."]}, "run_times": {"this_calculation": ["The learned potential PET-OMat, finite-difference Hessian to precondition DFT's relaxation, 3 runs (38 atoms): 12 to 14 s each on 4 vCPUs (AMD EPYC), summing to 39 s.", "VASP, AM05 relaxation in a fixed cell for the elastic constants, 3 runs (38 atoms, 32 k-points): from 6.7 min (2 steps) to 19 min (4 steps) on 32 vCPUs (AMD EPYC), summing to 43 min.", "Together these used 23 vCPU-hours."]}}